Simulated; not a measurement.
{"formula": "K2FeO3", "space_group": "C2/c", "property": "refractive index and optical absorption", "method": {"name": "r²SCAN+U by independent particles, moved to HSE06's gap, without excitons, local fields, phonons or spin–orbit coupling", "program": "dft", "known_error": "We have no test on magnets, and in our tests on 54 other crystals with direct gaps over 1.2 eV, it missed the refractive index measured below the gap by 3% on average."}, "notes": ["The onsets share the error of HSE06's gap. In our tests on 44 magnetic insulators of 3d metals, HSE06 missed the measured gap, mostly an edge of absorption, by 0.7 eV on average, and was usually too wide.", "Coordinates of k are in the reciprocal axes of the conventional cell.", "The remaining notes are on the crystal's structure and ground state.", "In our tests on oxides, the gap in r²SCAN with a U missed measured ones by 0.5 eV on average, and was about as often too wide as too narrow.", "r²SCAN+U can choose the wrong magnetic order, or give one to a crystal that really has none."], "caution": "Some of these results are doubtful; see the notes after them.", "structure": {"cell": {"a": 9.822, "b": 7.094, "c": 5.26, "beta": 91.3}, "sites": [["K", "8f", 0.1584, 0.1456, 0.2296], ["Fe", "4e", 0, 0.5808, 0.25], ["O", "4e", 0, 0.8331, 0.25], ["O", "8f", 0.1234, 0.4611, 0.4966]], "relaxed_in": "r²SCAN+U (U = 2.5 eV on Fe)", "starting_structure": "a calculated one from the Alexandria database"}, "values": {"refractive_index_at_long_wavelengths": 1.99, "electronic_permittivity": 3.97, "refractive_index_at_589_nm": 2.22, "refractive_index_at_589_nm_by_polarisation": {"at 20° from a": 1.91, "along b": 2.3, "at 18° from c": 2.43}, "birefringence_at_long_wavelengths": 0.341, "birefringence_at_589_nm": 0.521, "abbe_number": null, "onset_of_direct_absorption_at_1_per_μm_eV": 2.25, "onset_above_band_gap_eV": 0.0, "onset_of_direct_absorption_at_10_per_μm_eV": 2.76, "direct_absorption_at_589_nm_per_μm": 0, "efficiency_of_an_ideal_solar_cell_0.5_μm_thick_by_direct_absorption_percent": 17.1}, "ground_state": {"method": "r²SCAN+U", "program": "dft", "energy_above_hull_meV_per_atom": 13, "magnetic_order": "antiferromagnetic"}, "notes_on_the_results": {"notes": ["Every transition is moved up by 1.17 eV, which makes the least direct gap 2.25 eV, as in HSE06. That is also its band gap.", "The transition across r²SCAN+U's least direct gap, at the zone-boundary point k = (0.5, 0.5, −0.5), is weak: its Kane energy 2|p|²/m is 0.06 eV, as a mean over polarisations. No transition at that point up to 3.0 eV higher has a mean Kane energy of 1 eV.", "Some polarisation reaches 1 per μm at 2.25 eV, and at 2.94 eV all of them do, a spread of 0.69 eV. The first polarisation lies along b and the last nearly perpendicular to the bc plane, 90° apart.", "Up to 9 eV, the mean ε₂, smoothed by 0.1 eV, has 7 peaks, of which the lowest in energy and the most prominent are 0.85 at 2.4 eV, 3.0 at 2.9 eV, 4.3 at 5.4 eV and 4.0 at 7.2 eV.", "The mean index rises by 0.1250 from 656 to 486 nm, for an Abbe number of 9.8, which doesn't count, since the crystal absorbs at or near those wavelengths.", "Sunlight (AM1.5G) offers 9.7 mA/cm² above the band gap of 2.25 eV, of which a film 500 nm thick on a mirror, with no reflection at its front, absorbs 9.5. With only the radiative loss of a perfect absorber with that gap, a film's efficiency would be 17.1%. That is as uncertain as the absorption near the edge.", "The shift exceeds the gap that it corrects, so the strength of the absorption near the edge is uncertain. Where that absorption is strong, the index is uncertain too, even at long wavelengths. In a magnet one shift for all transitions is crude, and those within an ion's own shell, which colour many such crystals, are missing."]}, "run_times": {"this_property": ["HSE06 single point with band energies (12 atoms, 36 k-points, bands at 4 k-points, spin-polarised): 55 s on 16 vCPUs (Intel Xeon).", "r²SCAN+U single point with independent-particle optics (12 atoms, 216 k-points, 101 bands, k·p interpolation between the k-points, spin-polarised): 1.7 min on 16 vCPUs (Intel Xeon).", "r²SCAN+U single point with independent-particle optics (12 atoms, 216 k-points, 1 k-point for the optics, 27 empty bands, spin-polarised): 47 s on 16 vCPUs (Intel Xeon).", "Together these used 55 vCPU-minutes."]}}